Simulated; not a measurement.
{"formula": "BaSO4", "space_group": "Pnma", "property": "surface energy and band edges", "of": {"face": "(1 0 0)", "termination": "BaO, with 3 O at 0.91 Å beneath it as cut"}, "method": {"name": "r²SCAN on a slab, with HSE06 for the band edges that are marked so", "program": "dft", "known_error": "In our tests on ten faces, ionisation energies were on average 0.4 eV off in HSE06 and 0.8 in r²SCAN, and up to 1.1 and 1.7 too low (MgO), and seven faces' affinities 0.3 and 0.4 eV off on average, and up to 0.9 and 1.2; the surface energy is untested."}, "notes": ["The band edges are the crystal's own, and leave out the face's states in the gap.", "The cut breaks 25.5 Ba–O (2.78 to 3.06 Å) bonds per nm², for the two new faces together.", "The slab is bare and stoichiometric. A learned potential (PET-OMat) chose its cut and starting positions, from which r²SCAN relaxed it, with its middle held. A reconstruction may have been missed.", "The remaining notes are on the crystal's structure and ground state.", "The gap in r²SCAN is typically 20 to 30% too narrow, by our tests."], "caution": "Some of these results are doubtful; see the notes after them.", "values": {"surface_energy_J_per_m2": 0.67, "ionisation_energy_eV": 5.79, "electron_affinity_eV": -1.23, "ionisation_energy_hse06_eV": 6.63, "electron_affinity_hse06_eV": -1.49, "filled_surface_states_above_valence_top_eV": 0.41, "tensile_surface_stress_averaged_over_directions_N_per_m": 0.2, "outer_atoms_move_out_from_slab_middle_A": {"O": -0.24, "Ba": -0.29}}, "structure": {"cell": {"a": 8.905, "b": 5.454, "c": 7.177}, "sites": [["Ba", "4c", 0.1845, 0.25, 0.1577], ["S", "4c", 0.0635, 0.25, 0.6906], ["O", "4c", 0.1851, 0.25, 0.5502], ["O", "4c", 0.4135, 0.25, 0.8942], ["O", "8d", 0.0807, 0.0291, 0.8115]], "relaxed_in": "r²SCAN", "starting_structure": "a calculated one from the Materials Project", "slab": {"atoms": 72, "thickness_A": 26.7, "surface_cell": {"a": 5.45, "b": 7.18, "gamma": 90.0}}}, "ground_state": {"method": "r²SCAN", "program": "dft", "energy_above_hull_meV_per_atom": 0, "magnetic_order": "none"}, "notes_on_the_results": {"notes": ["The slab's lowest empty level lies 1.5 eV below the crystal's conduction band. It isn't counted as a state of the face, since it is bound by under 0.7 eV, if at all, and so probably spreads into the vacuum.", "The gap is wider than any in our tests, so the band edges may be off by more than in those.", "Another cut of this face gives 0.69 J/m².", "The remaining notes are on the crystal's structure and ground state.", "The crystal's relaxation began in space group P2_12_12_1 with 24 atoms in the primitive cell, and ended within 0.03 Å of the higher symmetry of space group Pnma.", "Learned potentials relaxed some other structures of this formula and put them higher, and DFT didn't calculate them, so one may still be lower."]}, "run_times": {"this_property": ["The learned potential PET-OMat, first guess at the structure, which DFT may not use (24 atoms): 17 s on 4 vCPUs (AMD EPYC).", "The learned potential PET-OMat, screening and relaxations of candidate slabs, 3 runs (at most 128 atoms): from 2.5 min (1 face) to 13 min (12 faces) on 16 vCPUs (AMD EPYC), summing to 18 min.", "r²SCAN relaxation in a fixed cell, 8 runs (cell with vacuum): from 28 s (48 atoms, 6 k-points, 7 steps) to 4.0 min (120 atoms, 6 k-points, 9 steps) on 16 vCPUs, summing to 9.1 min.", "r²SCAN single point, 7 runs: from 17 s (24 atoms, 48 k-points) to 2.8 min (72 atoms, 6 k-points, cell with vacuum) on 4 vCPUs, summing to 6.6 min.", "r²SCAN single point, 8 runs (cell with vacuum): from 13 s (48 atoms, 12 k-points) to 65 s (72 atoms, 12 k-points) on 16 vCPUs, summing to 5.1 min.", "r²SCAN single point with band energies, 4 runs (cell with vacuum): from 1.9 min (72 atoms, 12 k-points, bands at 22 k-points) to 4.2 min (120 atoms, 6 k-points, bands at 14 k-points) on 16 vCPUs (Intel Xeon), summing to 10 min.", "r²SCAN single point with band energies, 2 runs (24 atoms, bands at 1 k-point): 8 s (16 k-points) and 10 s (24 k-points) on 4 vCPUs (Intel Xeon).", "HSE06 single point with band energies (24 atoms, 16 k-points, bands at 2 k-points): 46 s on 16 vCPUs (AMD EPYC).", "HSE06 single point, 4 runs (cell with vacuum): from 83 s (72 atoms, 2 k-points) to 2.9 min (48 atoms, 6 k-points) on 16 vCPUs (Intel Xeon), summing to 8.5 min.", "Together these used 14 vCPU-hours.", "These runs were for 4 cuts of its faces together."]}}